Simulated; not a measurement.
{"formula": "BaPuV2O8", "space_group": "C2/m", "property": "electric field gradients and quadrupole couplings", "method": {"name": "r²SCAN+U (U = 1 eV on Pu and 1 eV on V)", "program": "dft", "known_error": "In our tests on 74 crystals, none a known magnet or with a U, 83 quadrupole couplings lay typically 10% from the measured ones, but small ones can be far off, and in four salts with nearly degenerate d orbitals Fe's Mössbauer splittings were mostly 1.6 to 3 times too large."}, "notes": ["The gradients are for atoms at rest. Vzz is the tensor's principal value of largest size. A coupling is the size of eQVzz/h, for the isotope's tabulated quadrupole moment Q (Stone, IAEA, INDC(NDS)-0833, 2021). A site's number counts its element's sites in the structure's order.", "Spin–orbit coupling is left out, which can move the gradients at and beside Pu. In our tests it moved some heavy elements' by next to nothing, and Bi's in Bi₂Se₃ by over half.", "The gradients are those of the magnetic state, whose order, uneven filling of the orbitals or slight distortion can give a site a gradient or an asymmetry that the structure's symmetry forbids. Where it makes a site's atoms differ, the largest is given. An NQR line leaves out the hyperfine field of that order, which would split it.", "The remaining notes are on the crystal's structure and ground state.", "r²SCAN+U can choose the wrong magnetic order, or give one to a crystal that really has none."], "caution": "The crystal's structure or ground state is in some doubt; see the notes after the results.", "structure": {"cell": {"a": 8.777, "b": 5.782, "c": 8.102, "beta": 92.48}, "sites": [["Ba", "2a", 0, 0, 0], ["Pu", "2c", 0, 0, 0.5], ["V", "4i", 0.378, 0, 0.7302], ["O", "4i", 0.2443, 0, 0.5707], ["O", "4i", 0.3045, 0, 0.9149], ["O", "8j", -0.0144, 0.249, 0.7115]], "relaxed_in": "r²SCAN+U (U = 1 eV on Pu and 1 eV on V)", "starting_structure": "a calculated one from the Open Quantum Materials Database"}, "values": {"sites": {"Ba": {"Vzz_1e21_V_per_m2": -14.7, "asymmetry": 0.25, "isotope": "137Ba", "quadrupole_coupling_size_MHz": 84.0, "highest_NQR_line_MHz": 42.4}, "Pu": {"Vzz_1e21_V_per_m2": null}, "V": {"Vzz_1e21_V_per_m2": 2.51, "asymmetry": 0.78, "Vzz_axis": "at 71° to its shortest bond (to O)", "isotope": "51V", "quadrupole_coupling_size_MHz": 3.15, "highest_NQR_line_MHz": 0.632}, "O1": {"Vzz_1e21_V_per_m2": 2.35, "asymmetry": 0.05, "isotope": "17O", "quadrupole_coupling_size_MHz": 1.45, "highest_NQR_line_MHz": 0.435}, "O2": {"Vzz_1e21_V_per_m2": 0.5, "asymmetry": 0.29, "isotope": "17O", "quadrupole_coupling_size_MHz": 0.311, "highest_NQR_line_MHz": 0.092}, "O3": {"Vzz_1e21_V_per_m2": 2.88, "asymmetry": 0.26, "isotope": "17O", "quadrupole_coupling_size_MHz": 1.78, "highest_NQR_line_MHz": 0.528}}}, "ground_state": {"method": "r²SCAN+U", "program": "dft", "energy_above_hull_meV_per_atom": 26, "magnetic_order": "ferromagnetic", "kind_of_order_is_decided_in_this_method": false}, "notes_on_the_results": {"notes": ["In 10²¹ V/m², Vzz comes out as −66.3 (asymmetry 0.30) at Pu. That isn't given as a value, since the f shell may be partly filled, and this calculation can't be relied on for which of its orbitals are filled.", "By Löwdin's projections, V's d orbitals hold 3.25 electrons, and dxy + dx²−y² − (dxz + dyz)/2 − dz² is +0.06, with z along the axis of Vzz. These counts move charge from anions to cations, so they compare only between sites with like neighbours, and to about 0.03 electron. A positive imbalance makes Vzz more positive, but uneven p orbitals, which aren't counted, often outweigh it.", "The remaining notes are on the crystal's structure and ground state.", "The ground state's moments on plutonium are the spins alone, without the orbital moments that spin–orbit coupling brings. The real moments on plutonium, and their order, may be quite different, or they may vanish.", "The magnetic order is undecided, since the lowest states are too close to rank with confidence.", "The gap depends on the order: in r²SCAN+U and on the same k-points, another state, with opposed spins and no net moment, has a gap that is 0.06 eV wider.", "The electrons with a U may settle in several states, and this is the lowest that a search found in this cell."]}, "run_times": {"this_property": ["r²SCAN+U single point with electric field gradients (12 atoms, 240 k-points, spin-polarised): 35 s on 16 vCPUs (Intel Xeon).", "r²SCAN+U single point (12 atoms, 240 k-points, spin-polarised): 45 s on 16 vCPUs (Intel Xeon).", "Together these used 21 vCPU-minutes."]}}